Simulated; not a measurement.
{"formula": "W2Mo5", "space_group": "C2/m", "property": "relaxed structure and formation energy", "method": {"name": "r²SCAN", "program": "dft", "known_error": "On alloys and other crystals with few anions or none in our tests, it missed measured formation enthalpies by 0.05 eV per atom and volumes by 1.5% on average. Its competing phases and elements may have used any of our builds. Put on one zero, their energies agreed within 0.13 meV per atom in nine of ten, but about one magnetic run in fifty ended in another state."}, "notes": ["A learned potential took the relaxation's first steps, and DFT finished it. No distortion of lower symmetry was looked for, except any that an order of spins or orbitals brings, so the crystal may be unstable against one.", "The values with spin–orbit coupling rest on a further run, with no atom moved. All the others leave it out.", "The hull is built from a list of measured and predicted phases of these elements, in the same method. Most of those were relaxed by a learned potential and then loosely by DFT, which in a few left the potential's cell as it was.", "In our tests the cohesive energies of 22 transition metals missed by 0.4 eV per atom on average, and a compound carries its elements' errors in proportion.", "The states at the Fermi level are averaged over about 0.1 eV.", "A label such as Mo1 counts that element's sites, in the structure's order.", "The formation energy is relative to bcc W and bcc Mo."], "values": {"formation_energy_eV_per_atom": -0.001, "energy_above_hull_meV_per_atom": 3, "cohesive_energy_eV_per_atom": 6.3, "band_gap_eV": 0.0, "states_at_fermi_level_per_eV_per_atom": 0.51, "unenhanced_sommerfeld_coefficient_mJ_per_K2_per_mol_of_atoms": 1.21, "density_g_per_cm3": 12.79, "volume_Å3_per_atom": 15.72, "magnetic_order": "none", "formation_energy_with_spin_orbit_eV_per_atom": 0.005, "band_gap_with_spin_orbit_eV": 0.0, "states_at_fermi_level_with_spin_orbit_per_eV_per_atom": 0.51, "dimensions_of_bonding": 3, "is_polar": false, "nearest_neighbours_Å": {"Mo–Mo": 2.73, "W–Mo": 2.73}, "neighbours": {"W": "11 Mo (8 at 2.73 to 2.74 and 3 at 3.15 to 3.16 Å) and 3 W (1 at 3.15 and 2 at 3.16 Å)", "Mo1": "10 Mo (4 at 2.73, 2 at 3.15 and 4 at 3.16 Å) and 4 W at 2.74 Å", "Mo2": "5 W (4 at 2.73 and 1 at 3.16 Å) and 9 Mo (4 at 2.73 to 2.74 and 5 at 3.15 to 3.16 Å)", "Mo3": "4 W (2 at 2.73, 1 at 3.15 and 1 at 3.16 Å) and 10 Mo (6 at 2.73 and 4 at 3.16 Å)"}, "lowest_mixture_of_other_formulas": [{"formula": "WMo", "space_group": "Pm-3m", "share_of_atoms": 0.571, "formation_energy_eV_per_atom": -0.008, "structure_is_from": "OQMD"}, {"formula": "Mo", "share_of_atoms": 0.429}], "energy_above_that_mixture_meV_per_atom": 3}, "structure": {"cell": {"a": 9.981, "b": 3.156, "c": 7.057, "beta": 98.18}, "sites": [["W", "4i", 0.4284, 0, 0.2858], ["Mo", "2a", 0, 0, 0], ["Mo", "4i", 0.1427, 0, 0.4281], ["Mo", "4i", 0.2858, 0, 0.8572]], "relaxed_in": "r²SCAN", "before_relaxation": {"source": "a guess, made by putting other elements into another crystal's structure, and relaxing or resizing it with learned potentials", "space_group": "C2/m", "cell": {"a": 10.019, "b": 3.166, "c": 7.077, "beta": 98.09}, "sites": [["W", "4i", 0.4288, 0, 0.2861], ["Mo", "2a", 0, 0, 0], ["Mo", "4i", 0.1433, 0, 0.4292], ["Mo", "4i", 0.2864, 0, 0.8574]]}}, "notes_on_the_results": {"notes": ["Another structure of this formula, one from Alexandria in space group R-3m, is level with the crystal, and has nearly the same volume.", "The relaxed crystal is itself among the listed phases, one built by analogy with a form of V₂Mo₅.", "No lower state came from starting with parallel spins."]}, "run_times": {"relaxation_and_ground_state": ["The learned potential PET-MAD, first guess at the structure, which DFT may not use (7 atoms): 8 s on 4 vCPUs (AMD EPYC).", "r²SCAN single point, 4 runs (7 atoms): from 9 s (324 k-points, light settings) to 15 s (324 k-points, spin-polarised, light settings) on 4 vCPUs (AMD EPYC), summing to 50 s.", "r²SCAN single point (7 atoms, 960 k-points): 11 s on 16 vCPUs (AMD EPYC).", "r²SCAN relaxation, 2 runs (7 atoms): 13 s (960 k-points, 4 steps) and 19 s (384 k-points, 6 steps) on 16 vCPUs (AMD EPYC).", "r²SCAN single point with band energies (7 atoms, 432 k-points, bands at 514 k-points): 13 s on 16 vCPUs (AMD EPYC).", "r²SCAN single point with density of states (7 atoms, 180 k-points, 1,440-point k-mesh for the density of states): 9 s on 16 vCPUs (AMD EPYC).", "r²SCAN+SOC single point with density of states (7 atoms, 180 k-points, 1,440-point k-mesh for the density of states): 26 s on 16 vCPUs (AMD EPYC).", "Together these used 28 vCPU-minutes."]}}